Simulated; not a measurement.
{"formula": "CaNi2Cu3", "space_group": "P6/mmm", "property": "Bader charges", "method": {"name": "r²SCAN, with Bader's analysis of the density", "program": "our DFT code", "known_error": "In our tests on over 100 crystals, our DFT code's and VASP's mean charges of an element differed by 0.01 e in the median, and by about 0.3 e at most, in perchlorates, where our DFT code's match a calculation with all the electrons."}, "notes": ["A Bader charge is not an oxidation state: in a salt it's usually smaller, and in an alloy it also counts how the atoms share the space.", "Our own script averages the atoms' charges, and gives any maximum of the density on a bond between two like atoms of a non-metal or metalloid to those atoms.", "Electrons between the atoms, as in an electride, count as an atom's unless the density has a maximum there."], "values": {"mean_charges_e": {"Ca": 1.37, "Ni": -0.33, "Cu": -0.24}, "mean_basin_volumes_Å3": {"Ca": 12.7, "Ni": 14.0, "Cu": 14.5}}, "structure": {"cell": {"a": 4.955, "c": 3.959}, "sites": [["Ca", "1a", 0, 0, 0], ["Ni", "2c", "1/3", "2/3", 0], ["Cu", "3g", 0.5, 0, 0.5]], "relaxed_in": "r²SCAN", "starting_structure": "a calculated one from the Open Quantum Materials Database"}, "ground_state": {"method": "r²SCAN", "program": "our DFT code", "energy_above_hull_meV_per_atom": 24, "magnetic_order": "none"}, "run_times": {"this_property": ["Our DFT code, r²SCAN single point with Bader charges (6 atoms, 1,300 k-points): 10 s on 4 vCPUs (AMD EPYC)."]}}